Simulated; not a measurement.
{"formula": "La2NiPt4Sn3", "space_group": "P-4m2", "property": "relaxed structure and formation energy", "method": {"name": "r²SCAN", "program": "our DFT code", "known_error": "On magnetic metals in our tests, it missed measured formation enthalpies by 0.08 eV per atom and volumes by 2% on average. Its competing phases and elements may have used any of our builds. Put on one zero, their energies agreed within 0.13 meV per atom in nine of ten, but about one magnetic run in fifty ended in another state."}, "notes": ["A learned potential took the relaxation's first steps, and DFT finished it. No distortion of lower symmetry was looked for, except any that an order of spins or orbitals brings, so the crystal may be unstable against one.", "The values with spin–orbit coupling rest on a further run, with no atom moved and the spins started along c. All the others leave it out. In our tests on six compounds, our DFT code and VASP differed by 0.01 eV per atom on average in the coupling's effect on the formation energy.", "The hull is built from a list of measured and predicted phases of these elements, in the same method. Most of those were relaxed by a learned potential and then loosely by DFT, which in a few left the potential's cell as it was.", "In our tests the cohesive energies of 22 transition metals missed by 0.4 eV per atom on average, and a compound carries its elements' errors in proportion.", "The states at the Fermi level are averaged over about 0.1 eV.", "A label such as Pt1 counts that element's sites, in the structure's order.", "The formation energy is relative to double hcp La, ferromagnetic fcc Ni, fcc Pt and grey Sn.", "Our list of phases has no other structure of this formula, so none was compared.", "r²SCAN puts grey tin, the reference for Sn, about 0.1 eV per atom too far below white tin, the metal (against the real difference in Mehl et al., arXiv:2010.07168). So a metal's formation energy can be about 0.1 eV too high for each Sn atom, as our fit to measured intermetallics also finds, with a wide scatter. That changes its energy above the hull only where elemental Sn is a competing phase."], "caution": "Some of these results are doubtful; see the notes after them.", "values": {"formation_energy_eV_per_atom": -0.831, "energy_above_hull_meV_per_atom": 92, "cohesive_energy_eV_per_atom": 5.33, "band_gap_eV": 0.0, "states_at_fermi_level_per_eV_per_atom": 0.71, "unenhanced_sommerfeld_coefficient_mJ_per_K2_per_mol_of_atoms": 1.67, "density_g_per_cm3": 11.33, "volume_Å3_per_atom": 21.59, "magnetic_order": "ferromagnetic", "kind_of_order_is_decided_in_this_method": false, "net_moment_μB_per_formula_unit": 0.23, "formation_energy_with_spin_orbit_eV_per_atom": -0.809, "band_gap_with_spin_orbit_eV": 0.0, "dimensions_of_bonding": 3, "is_polar": false, "nearest_neighbours_Å": {"Pt–Sn": 2.6, "Ni–Pt": 2.62, "La–Pt": 3.38}, "neighbours": {"La": "8 Pt (4 at 3.38 and 4 at 3.62 Å), 2 Ni at 3.39 Å and 6 Sn (2 at 3.39 and 4 at 3.47 Å)", "Ni": "4 Pt at 2.62 Å, 4 Sn at 3.16 Å and 4 La at 3.39 Å [distorted cuboctahedron]", "Pt1 and Pt2": "4 Sn at 2.65 Å, 4 Pt at 3.16 Å and 4 La at 3.62 Å", "Pt3": "3 Sn (1 at 2.60 and 2 at 2.62 Å), 2 Ni at 2.62 Å and 4 La at 3.38 Å", "Sn1": "4 Pt at 2.62 Å, 4 Ni at 3.16 Å and 4 La at 3.39 Å [distorted cuboctahedron]", "Sn2": "5 Pt (1 at 2.60 and 4 at 2.65 Å) and 4 La at 3.47 Å"}, "lowest_mixture_of_other_formulas": [{"formula": "LaPt2Sn2", "space_group": "P2_1/c", "share_of_atoms": 0.74, "formation_energy_eV_per_atom": -0.991, "structure_is_by_analogy": true}, {"formula": "LaNi3Pt2", "space_group": "Cmmm", "share_of_atoms": 0.2, "formation_energy_eV_per_atom": -0.605, "structure_is_by_analogy": true}, {"formula": "La7Pt16", "space_group": "I-42m", "share_of_atoms": 0.048, "formation_energy_eV_per_atom": -1.148, "structure_is_by_analogy": true}, {"formula": "LaPtSn", "space_group": "P-62m", "share_of_atoms": 0.013, "formation_energy_eV_per_atom": -1.159, "structure_is_from": "the Materials Project"}], "energy_above_that_mixture_meV_per_atom": 92}, "structure": {"cell": {"a": 4.475, "c": 10.782}, "sites": [["La", "2g", 0, 0.5, 0.2358], ["Ni", "1a", 0, 0, 0], ["Pt", "1c", 0.5, 0.5, 0.5], ["Pt", "1d", 0, 0, 0.5], ["Pt", "2g", 0, 0.5, 0.8733], ["Sn", "1b", 0.5, 0.5, 0], ["Sn", "2g", 0, 0.5, 0.6322]], "relaxed_in": "r²SCAN", "before_relaxation": {"source": "a calculated one from the Alexandria database", "space_group": "P-4m2", "cell": {"a": 4.441, "c": 11.144}, "sites": [["La", "2g", 0, 0.5, 0.2323], ["Ni", "1a", 0, 0, 0], ["Pt", "1c", 0.5, 0.5, 0.5], ["Pt", "1d", 0, 0, 0.5], ["Pt", "2g", 0, 0.5, 0.8687], ["Sn", "1b", 0.5, 0.5, 0], ["Sn", "2g", 0, 0.5, 0.6336]]}}, "notes_on_the_results": {"notes": ["The magnetic order is undecided, since the lowest states are too close to rank with confidence. DFT often gives a metal weak moments that the real one lacks, so this one's may not be real.", "Its states at the Fermi level have no value with spin–orbit coupling, since the ground state and the further runs with it and without it don't all have the same net moment, which may or may not be the coupling's doing."]}, "run_times": {"relaxation_and_ground_state": ["The learned potential PET-OMat, first guess at the structure, which DFT may not use (10 atoms): 8 s on 4 vCPUs (AMD EPYC).", "Our DFT code, r²SCAN single point, 6 runs: from 23 s (10 atoms, 144 k-points, light settings) to 2.3 min (20 atoms, 72 k-points, spin-polarised, light settings) on 4 vCPUs (Intel Xeon), summing to 8.0 min.", "Our DFT code, r²SCAN single point, 6 runs (spin-polarised): from 31 s (10 atoms, 512 k-points) to 9.6 min (20 atoms, 256 k-points) on 16 vCPUs (Intel Xeon), summing to 14 min.", "Our DFT code, r²SCAN relaxation (10 atoms, 196 k-points, spin-polarised, 6 steps): 55 s on 16 vCPUs (Intel Xeon).", "Our DFT code, r²SCAN single point (20 atoms, 72 k-points, spin-polarised, light settings): 14 min on 4 vCPUs (Intel Xeon).", "Our DFT code, r²SCAN single point with band energies (10 atoms, 512 k-points, bands at 121 k-points, spin-polarised): 24 s on 16 vCPUs (AMD EPYC).", "Our DFT code, r²SCAN single point with density of states (10 atoms, 147 k-points, 1,176-point k-mesh for the density of states, spin-polarised): 20 s on 16 vCPUs (Intel Xeon).", "Our DFT code, r²SCAN+SOC single point with density of states (10 atoms, 147 k-points, 1,176-point k-mesh for the density of states): 85 s on 16 vCPUs (Intel Xeon).", "Together these used 6.1 vCPU-hours."]}}